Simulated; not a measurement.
{"formula": "La8S11", "space_group": "Cmcm", "property": "band gap", "method": {"name": "HSE06, without phonons or spin–orbit coupling", "program": "dft", "known_error": "In our tests HSE06 closed several narrow gaps, of up to 0.3 eV, and an optical one of 0.75 eV. A zero can also be false where the real crystal has a lower symmetry."}, "notes": ["The calculation keeps the crystal's symmetry, so it could miss a gap that needs orbitals or charges to order, or atoms to pair."], "values": {"band_gap_eV": 0.0}, "structure": {"cell": {"a": 4.039, "b": 13.753, "c": 36.628}, "sites": [["La", "4a", 0, 0, 0], ["La", "4c", 0, 0.4926, 0.25], ["La", "8f", 0, 0.0202, 0.6329], ["La", "8f", 0, 0.2395, 0.183], ["La", "8f", 0, 0.2578, 0.5583], ["S", "4c", 0, 0.14, 0.25], ["S", "8f", 0, 0.0937, 0.0689], ["S", "8f", 0, 0.1168, 0.7038], ["S", "8f", 0, 0.3358, 0.1112], ["S", "8f", 0, 0.3533, 0.0158], ["S", "8f", 0, 0.4011, 0.6654]], "relaxed_in": "r²SCAN+rVV10", "starting_structure": "a guess, made by putting other elements into another crystal's structure, and relaxing or resizing it with learned potentials"}, "ground_state": {"method": "r²SCAN+rVV10", "program": "dft", "energy_above_hull_meV_per_atom": 37, "band_gap_eV": 0.0, "magnetic_order": "none"}, "notes_on_the_results": {"notes": ["The remaining notes are on the crystal's structure and ground state.", "The ground state's Fermi level lies about 1.1 eV above a gap of about 1.5 eV, with 4 electrons between them for every 38 atoms."]}, "run_times": {"this_property": ["HSE06 single point with band energies (38 atoms, 12 k-points, bands at 7 k-points): 56 s on 32 vCPUs (Intel Xeon)."]}}